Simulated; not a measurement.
{"material": "Pt(111) on LaAlO₃(10−10) (rhombohedral perovskite structure)", "family": "metal films on oxides and halides", "design": {"metal": "Pt(111)", "substrate": "LaAlO3(10-10)"}, "interface": "Pt(111) on LaAlO₃(10−10) (rhombohedral perovskite structure)", "metal_structure": "fcc", "model": "A clean film on a clean face, at 0 K. It is strained to a common cell with at least six of its atoms to a layer, and never to a smaller one or a multiple of that, even where the two lattices match, so it usually meets the face at many different sites. The work of adhesion is the work to part them, or twice the metal's surface energy if that is less. The contact angle follows from it by the Young–Dupré equation.", "method": "r²SCAN+rVV10 with PAW at 450 eV, in the DFT code. The learned potential PET-MAD searched for the face's reconstruction and the film's placing, and DFT relaxed the lowest that it found, with the ceramic's lower half held and the film's outer layers rigid. There is no dipole correction. Each material's crystal and surface energy, and an insulator's band edges, were calculated once beforehand, and aren't among this design's timed runs.", "check_against_measurements": {"summary": "The work of adhesion was compared with published wetting, mostly read at second hand (Harding 1970, Ogino 1973, Li 1992, Gladkikh 2015, and others). Nearly all is of liquid drops, whose works were divided by 0.78, the median ratio of the liquids' measured tensions to the calculated surface energies. On 46 pairs, changes were 0.73 J/m² off, against 0.84 for predicting none, but changes of substrate alone were no better than predicting none, and Fe, Co and Ni on silica came out about 1 J/m² too low. So the least change is supported only for a change of metal. A single contact angle, fitted to all pairs, does better, at 0.60. Pairs that reacted in the laboratory were left out, though some are allowed here, such as Ti on MgO. The angle was not scored, and the height and the barrier are unchecked. Three pairs that were found later, on Y₂O₃ and BaTiO₃, were missed by 0.4 to 0.6 J/m², and leave those figures nearly as they are. Only 16 of the listed crystals were compared, so the rest are unchecked, as are films of Sb, Bi and compounds.", "properties": {"work of adhesion": {"bar": "missed, with an error in a change of 0.73 J/m² where at most 0.45 was allowed, and 73% of signs right where 80% were needed", "least_change_taken_as_resolved": "0.8 J/m²"}}, "failed": {"a work of adhesion's change between two substrates": "an error in a change of 0.68 J/m², against a bar of 0.45 and 0.60 for predicting no change"}}, "work_of_adhesion_J_per_m2": 1.13, "work_to_part_J_per_m2": 1.13, "work_to_part_before_sides_relax_J_per_m2": 1.39, "work_to_part_by_PET_MAD_J_per_m2": 0.74, "given_back_as_sides_relax_J_per_m2": {"film": 0.07, "ceramic": 0.19}, "contact_angle_degrees": 117, "metal_surface_energy_J_per_m2": 2.1, "ceramic_surface_energy_mean_of_both_faces_J_per_m2": 1.86, "first_layer_above_highest_ceramic_atom_angstrom": 1.9, "first_layer_to_nearest_ceramic_atom": {"Pt–O": {"least_angstrom": 2.04, "mean_angstrom": 3.07, "film_atoms": 22, "film_atoms_near_the_least": 4, "near_means_within_angstrom": 0.35}, "Pt–La": {"least_angstrom": 2.95, "mean_angstrom": 3.68, "film_atoms": 22, "film_atoms_near_the_least": 4, "near_means_within_angstrom": 0.35}, "Pt–Al": {"least_angstrom": 2.86, "mean_angstrom": 3.86, "film_atoms": 22, "film_atoms_near_the_least": 2, "near_means_within_angstrom": 0.35}}, "in_the_top_angstrom_of_a_cell_of_the_bare_face": "2 O and 2 La", "area_angstrom2": 140.0, "film_principal_strains": [0.0051, -0.0512], "angle_as_laid_between_film_shortest_in_plane_bond_and_face_shortest_repeat_degrees": 0.0, "k_mesh": [5, 1, 1], "electron_barrier_with_HSE06_edges_eV": 2.98, "ceramic_HSE06_gap_on_its_mesh_eV": 5.29, "barrier_range_over_the_middle_atoms_eV": 0.34, "barrier_definition": "The bulk's HSE06 conduction edge, lined up on the electrostatic potential at the slab's middle atoms, less the slab's r²SCAN+rVV10 Fermi level. The range is the span of those atoms' line-ups. That span is between single sites of a thin, relaxed slab, and isn't the mean's error. In 173 test designs the innermost atoms alone moved the mean by at most about 0.25 eV.", "bulk_HSE06_and_r2SCAN_edges_seconds_on_16_CPUs": 36, "crystals": ["LaAlO₃ is indexed in R-3c, with a = 5.353 Å, c = 13.077 Å, as DFT relaxed it. It started from the Crystallography Open Database's entry 1521190, which PET-MAD relaxed first."], "structure_relaxed_by_PET_MAD": {"cell_angstrom": [[-2.028, 4.954, 0.0], [-24.205, -9.908, 0.0], [0.0, 0.0, 29.615]], "elements": ["O", "O", "O", "O", "O", "O", "La", "La", "La", "La", "Al", "Al", "Al", "Al", "O", "O", "O", "O", "O", "O", "O", "O", "O", "O", "O", "O", "La", "La", "La", "La", "Al", "Al", "Al", "Al", "O", "O", "O", "O", "O", "O", "O", "O", "O", "O", "O", "O", "La", "La", "La", "La", "Al", "Al", "Al", "Al", "O", "O", "O", "O", "O", "O", "O", "O", "O", "O", "O", "O", "La", "La", "La", "La", "Al", "Al", "Al", "Al", "O", "O", "O", "O", "O", "O", "O", "O", "O", "O", "O", "O", "La", "La", "La", "La", "Al", "Al", "Al", "Al", "O", "O", "O", "O", "O", "O", "O", "O", "O", "O", "O", "O", "La", "La", "La", "La", "Al", "Al", "Al", "Al", "O", "O", "O", "O", "O", "O", "Pt", "Pt", "Pt", "Pt", "Pt", "Pt", "Pt", "Pt", "Pt", "Pt", "Pt", "Pt", "Pt", "Pt", "Pt", "Pt", "Pt", "Pt", "Pt", "Pt", "Pt", "Pt", "Pt", "Pt", "Pt", "Pt", "Pt", "Pt", "Pt", "Pt", "Pt", "Pt", "Pt", "Pt", "Pt", "Pt", "Pt", "Pt", "Pt", "Pt", "Pt", "Pt", "Pt", "Pt", "Pt", "Pt", "Pt", "Pt", "Pt", "Pt", "Pt", "Pt", "Pt", "Pt", "Pt", "Pt", "Pt", "Pt", "Pt", "Pt", "Pt", "Pt", "Pt", "Pt", "Pt", "Pt", "Pt", "Pt", "Pt", "Pt", "Pt", "Pt", "Pt", "Pt", "Pt", "Pt", "Pt", "Pt", "Pt", "Pt", "Pt", "Pt", "Pt", "Pt", "Pt", "Pt", "Pt", "Pt"], "positions_angstrom": [[-9.143, -3.412, 5.501], [-21.245, -8.366, 5.501], [-4.887, 3.45, 5.5], [-16.99, -1.504, 5.5], [-2.165, 1.704, 6.619], [-14.267, -3.25, 6.619], [-9.204, 1.975, 6.414], [-21.306, -2.979, 6.414], [-1.154, -0.43, 6.414], [-13.257, -5.385, 6.414], [-4.099, -1.662, 6.667], [-16.202, -6.616, 6.667], [-12.167, 0.79, 6.666], [-24.27, -4.164, 6.666], [-8.427, -0.256, 6.62], [-20.53, -5.211, 6.62], [-12.676, -0.862, 6.94], [-24.778, -5.816, 6.94], [-5.618, -0.837, 6.94], [-17.72, -5.791, 6.94], [-6.52, 1.701, 7.312], [-18.623, -3.254, 7.312], [-11.534, -3.302, 7.31], [-23.637, -8.256, 7.31], [-11.018, 1.032, 8.05], [-23.121, -3.922, 8.05], [-4.028, 1.285, 8.011], [-16.13, -3.669, 8.011], [-10.05, -1.262, 8.011], [-22.152, -6.216, 8.011], [-1.026, 2.49, 7.869], [-13.128, -2.465, 7.869], [-7.066, -0.016, 7.87], [-19.168, -4.97, 7.87], [-3.108, -1.03, 8.05], [-15.211, -5.984, 8.05], [-7.554, -1.738, 8.636], [-19.656, -6.692, 8.636], [-2.582, 3.373, 8.636], [-14.684, -1.581, 8.636], [-1.46, 0.888, 8.992], [-13.562, -4.066, 8.992], [-8.498, 0.82, 8.993], [-20.601, -4.134, 8.993], [-5.961, 0.223, 9.473], [-18.064, -4.731, 9.473], [-11.146, -4.558, 9.594], [-23.248, -9.512, 9.594], [-7.12, 2.866, 9.595], [-19.222, -2.089, 9.595], [-10.082, 1.654, 9.596], [-22.185, -3.3, 9.596], [-2.006, -0.817, 9.596], [-14.108, -5.771, 9.596], [-12.173, -1.861, 9.473], [-24.276, -6.816, 9.473], [-4.518, 2.408, 10.194], [-16.621, -2.546, 10.194], [-9.612, -2.408, 10.194], [-21.715, -7.362, 10.194], [-10.58, 0.061, 10.493], [-22.685, -4.898, 10.467], [-3.472, -0.02, 10.517], [-15.58, -4.979, 10.5], [-2.961, 4.358, 11.159], [-15.069, -0.608, 11.158], [-8.002, -0.387, 11.041], [-20.092, -5.338, 11.008], [-1.971, 2.092, 11.049], [-14.082, -2.872, 11.067], [-5.045, 0.842, 11.098], [-17.15, -4.119, 11.094], [-11.102, -1.663, 11.073], [-23.216, -6.614, 11.063], [-7.139, -2.692, 11.154], [-19.246, -7.651, 11.133], [-11.65, -3.366, 11.651], [-23.706, -8.327, 11.625], [-6.641, 1.664, 11.644], [-18.754, -3.302, 11.622], [-5.548, -0.735, 12.017], [-17.655, -5.706, 11.984], [-12.57, -0.892, 11.979], [-24.672, -5.855, 11.978], [-10.014, -1.472, 12.657], [-22.153, -6.39, 12.646], [-3.051, -1.161, 12.785], [-15.19, -6.15, 12.716], [-11.124, 1.166, 12.683], [-23.234, -3.757, 12.595], [-26.196, -4.95, 12.743], [-14.124, -0.028, 12.745], [-6.033, -2.468, 12.746], [-18.14, -7.425, 12.724], [-4.142, 1.489, 12.721], [-16.264, -3.487, 12.698], [-8.576, 0.758, 13.31], [-20.707, -4.189, 13.279], [-1.479, 0.967, 13.296], [-13.661, -4.097, 13.329], [-2.511, 3.402, 13.68], [-14.595, -1.633, 13.647], [-7.488, -1.668, 13.668], [-19.581, -6.618, 13.621], [-6.74, 2.706, 14.04], [-18.844, -2.275, 14.007], [-12.098, -2.142, 14.223], [-24.127, -7.056, 14.278], [-6.043, 0.471, 14.264], [-18.201, -4.494, 14.286], [-8.969, -0.814, 13.99], [-21.057, -5.774, 13.914], [-2.886, 1.73, 14.057], [-15.056, -3.288, 14.085], [-10.95, -4.232, 14.012], [-22.994, -9.157, 14.0], [-3.645, 0.398, 14.933], [-15.95, -4.569, 14.951], [-10.339, -0.763, 15.058], [-22.17, -5.931, 15.2], [-19.669, -3.641, 17.169], [-20.684, -1.18, 17.149], [-22.399, -3.268, 17.244], [-24.148, -5.373, 17.237], [-23.43, -0.795, 17.097], [-25.132, -2.919, 17.245], [-26.784, -4.999, 17.029], [-28.47, -7.094, 16.974], [-27.822, -2.518, 16.894], [-29.477, -4.629, 16.945], [-31.174, -6.724, 17.071], [-32.839, -8.77, 17.052], [-32.196, -4.225, 17.18], [-33.848, -6.312, 17.003], [-35.539, -8.374, 17.092], [-37.253, -10.46, 17.101], [-36.543, -5.896, 17.086], [-38.25, -7.998, 17.112], [-39.877, -10.101, 17.076], [-17.357, -2.312, 17.139], [-40.895, -7.601, 16.892], [-18.325, 0.165, 16.978], [-18.137, -3.351, 19.512], [-19.091, -0.836, 19.354], [-20.966, -2.714, 19.553], [-22.78, -4.748, 19.569], [-22.059, -0.27, 19.413], [-23.797, -2.273, 19.562], [-25.546, -4.342, 19.55], [-27.232, -6.413, 19.444], [-26.574, -1.875, 19.528], [-28.268, -3.944, 19.37], [-29.928, -5.981, 19.427], [-31.636, -8.041, 19.507], [-30.942, -3.502, 19.514], [-32.657, -5.574, 19.517], [-34.364, -7.613, 19.475], [-36.095, -9.644, 19.51], [-35.389, -5.14, 19.464], [-37.092, -7.157, 19.468], [-38.818, -9.229, 19.519], [-40.542, -11.274, 19.5], [-39.84, -6.759, 19.481], [-41.557, -8.79, 19.441], [-16.879, -2.606, 21.849], [-17.893, -0.129, 21.849], [-19.632, -2.156, 21.849], [-21.372, -4.182, 21.849], [-20.646, 0.322, 21.849], [-22.386, -1.705, 21.849], [-24.125, -3.732, 21.849], [-25.865, -5.758, 21.849], [-25.139, -1.255, 21.849], [-26.879, -3.281, 21.849], [-28.618, -5.308, 21.849], [-30.358, -7.335, 21.849], [-29.632, -2.831, 21.849], [-31.372, -4.858, 21.849], [-33.112, -6.884, 21.849], [-34.851, -8.911, 21.849], [-34.126, -4.407, 21.849], [-35.865, -6.434, 21.849], [-37.604, -8.461, 21.849], [-39.344, -10.488, 21.849], [-38.618, -5.984, 21.849], [-40.358, -8.01, 21.849], [-19.874, -3.657, 24.115], [-20.888, -1.18, 24.115], [-22.628, -3.206, 24.115], [-24.367, -5.233, 24.115], [-23.642, -0.729, 24.115], [-25.381, -2.756, 24.115], [-27.121, -4.783, 24.115], [-28.86, -6.809, 24.115], [-28.135, -2.306, 24.115], [-29.874, -4.332, 24.115], [-31.614, -6.359, 24.115], [-33.353, -8.386, 24.115], [-32.628, -3.882, 24.115], [-34.367, -5.909, 24.115], [-36.107, -7.935, 24.115], [-37.846, -9.962, 24.115], [-37.121, -5.458, 24.115], [-38.86, -7.485, 24.115], [-40.6, -9.512, 24.115], [-18.135, -1.63, 24.115], [-41.614, -7.035, 24.115], [-19.149, 0.847, 24.115]]}, "structure_relaxed_by_DFT": {"cell_angstrom": [[-2.028, 4.954, 0.0], [-24.205, -9.908, 0.0], [0.0, 0.0, 29.615]], "elements": ["O", "O", "O", "O", "O", "O", "La", "La", "La", "La", "Al", "Al", "Al", "Al", "O", "O", "O", "O", "O", "O", "O", "O", "O", "O", "O", "O", "La", "La", "La", "La", "Al", "Al", "Al", "Al", "O", "O", "O", "O", "O", "O", "O", "O", "O", "O", "O", "O", "La", "La", "La", "La", "Al", "Al", "Al", "Al", "O", "O", "O", "O", "O", "O", "O", "O", "O", "O", "O", "O", "La", "La", "La", "La", "Al", "Al", "Al", "Al", "O", "O", "O", "O", "O", "O", "O", "O", "O", "O", "O", "O", "La", "La", "La", "La", "Al", "Al", "Al", "Al", "O", "O", "O", "O", "O", "O", "O", "O", "O", "O", "O", "O", "La", "La", "La", "La", "Al", "Al", "Al", "Al", "O", "O", "O", "O", "O", "O", "Pt", "Pt", "Pt", "Pt", "Pt", "Pt", "Pt", "Pt", "Pt", "Pt", "Pt", "Pt", "Pt", "Pt", "Pt", "Pt", "Pt", "Pt", "Pt", "Pt", "Pt", "Pt", "Pt", "Pt", "Pt", "Pt", "Pt", "Pt", "Pt", "Pt", "Pt", "Pt", "Pt", "Pt", "Pt", "Pt", "Pt", "Pt", "Pt", "Pt", "Pt", "Pt", "Pt", "Pt", "Pt", "Pt", "Pt", "Pt", "Pt", "Pt", "Pt", "Pt", "Pt", "Pt", "Pt", "Pt", "Pt", "Pt", "Pt", "Pt", "Pt", "Pt", "Pt", "Pt", "Pt", "Pt", "Pt", "Pt", "Pt", "Pt", "Pt", "Pt", "Pt", "Pt", "Pt", "Pt", "Pt", "Pt", "Pt", "Pt", "Pt", "Pt", "Pt", "Pt", "Pt", "Pt", "Pt", "Pt"], "positions_angstrom": [[-9.143, -3.412, 5.501], [-21.245, -8.366, 5.501], [-4.887, 3.45, 5.5], [-16.99, -1.504, 5.5], [-2.165, 1.704, 6.619], [-14.267, -3.25, 6.619], [-9.204, 1.975, 6.414], [-21.306, -2.979, 6.414], [-1.154, -0.43, 6.414], [-13.257, -5.385, 6.414], [-4.099, -1.662, 6.667], [-16.202, -6.616, 6.667], [-12.167, 0.79, 6.666], [-24.27, -4.164, 6.666], [-8.427, -0.256, 6.62], [-20.53, -5.211, 6.62], [-12.676, -0.862, 6.94], [-24.778, -5.816, 6.94], [-5.618, -0.837, 6.94], [-17.72, -5.791, 6.94], [-6.52, 1.701, 7.312], [-18.623, -3.254, 7.312], [-11.534, -3.302, 7.31], [-23.637, -8.256, 7.31], [-11.018, 1.032, 8.05], [-23.121, -3.922, 8.05], [-4.028, 1.285, 8.011], [-16.13, -3.669, 8.011], [-10.05, -1.262, 8.011], [-22.152, -6.216, 8.011], [-1.026, 2.49, 7.869], [-13.128, -2.465, 7.869], [-7.066, -0.016, 7.87], [-19.168, -4.97, 7.87], [-3.108, -1.03, 8.05], [-15.211, -5.984, 8.05], [-7.554, -1.738, 8.636], [-19.656, -6.692, 8.636], [-2.582, 3.373, 8.636], [-14.684, -1.581, 8.636], [-1.46, 0.888, 8.992], [-13.562, -4.066, 8.992], [-8.498, 0.82, 8.993], [-20.601, -4.134, 8.993], [-5.961, 0.223, 9.473], [-18.064, -4.731, 9.473], [-11.146, -4.558, 9.594], [-23.248, -9.512, 9.594], [-7.12, 2.866, 9.595], [-19.222, -2.089, 9.595], [-10.082, 1.654, 9.596], [-22.185, -3.3, 9.596], [-2.006, -0.817, 9.596], [-14.108, -5.771, 9.596], [-12.173, -1.861, 9.473], [-24.276, -6.816, 9.473], [-4.518, 2.408, 10.194], [-16.621, -2.546, 10.194], [-9.612, -2.408, 10.194], [-21.715, -7.362, 10.194], [-10.584, 0.065, 10.5], [-22.689, -4.893, 10.492], [-3.474, -0.03, 10.522], [-15.578, -4.982, 10.521], [-2.965, 4.351, 11.165], [-15.07, -0.606, 11.166], [-8.018, -0.396, 11.033], [-20.103, -5.347, 11.003], [-1.974, 2.094, 11.041], [-14.102, -2.873, 11.06], [-5.052, 0.839, 11.081], [-17.155, -4.116, 11.088], [-11.111, -1.666, 11.06], [-23.214, -6.62, 11.061], [-7.14, -2.696, 11.161], [-19.246, -7.65, 11.143], [-11.65, -3.365, 11.654], [-23.712, -8.334, 11.631], [-6.639, 1.663, 11.655], [-18.756, -3.301, 11.624], [-5.555, -0.738, 12.014], [-17.661, -5.701, 12.007], [-12.572, -0.898, 11.985], [-24.673, -5.871, 11.996], [-10.016, -1.468, 12.644], [-22.154, -6.408, 12.655], [-3.051, -1.167, 12.734], [-15.18, -6.141, 12.737], [-11.123, 1.17, 12.66], [-23.214, -3.765, 12.625], [-26.194, -4.951, 12.74], [-14.125, -0.018, 12.743], [-6.034, -2.469, 12.746], [-18.134, -7.431, 12.721], [-4.142, 1.479, 12.698], [-16.269, -3.476, 12.703], [-8.582, 0.762, 13.311], [-20.699, -4.199, 13.268], [-1.488, 0.949, 13.291], [-13.66, -4.086, 13.33], [-2.515, 3.391, 13.679], [-14.608, -1.625, 13.652], [-7.497, -1.667, 13.666], [-19.59, -6.64, 13.636], [-6.738, 2.712, 14.037], [-18.844, -2.301, 14.012], [-12.1, -2.125, 14.198], [-24.131, -7.05, 14.264], [-6.035, 0.46, 14.23], [-18.194, -4.506, 14.252], [-8.98, -0.812, 13.968], [-21.056, -5.778, 13.904], [-2.893, 1.721, 14.018], [-15.056, -3.285, 14.084], [-10.953, -4.218, 14.007], [-23.006, -9.152, 14.006], [-3.673, 0.457, 14.945], [-15.936, -4.595, 14.916], [-10.339, -0.772, 15.037], [-22.199, -5.844, 15.17], [-19.705, -3.529, 17.143], [-20.731, -1.074, 17.17], [-22.452, -3.171, 17.22], [-24.204, -5.273, 17.192], [-23.476, -0.69, 17.074], [-25.196, -2.817, 17.213], [-26.844, -4.92, 17.043], [-28.525, -7.016, 17.041], [-27.87, -2.428, 16.902], [-29.526, -4.539, 16.964], [-31.22, -6.649, 17.041], [-32.885, -8.712, 17.062], [-32.249, -4.148, 17.155], [-33.883, -6.256, 16.989], [-35.57, -8.354, 17.096], [-37.267, -10.457, 17.051], [-36.564, -5.867, 17.068], [-38.268, -7.994, 17.096], [-39.893, -10.113, 17.039], [-17.355, -2.341, 17.073], [-40.914, -7.612, 16.851], [-18.34, 0.13, 16.952], [-18.189, -3.309, 19.469], [-19.12, -0.787, 19.346], [-21.014, -2.675, 19.51], [-22.816, -4.731, 19.506], [-22.106, -0.226, 19.396], [-23.822, -2.252, 19.507], [-25.576, -4.314, 19.506], [-27.251, -6.383, 19.427], [-26.597, -1.845, 19.472], [-28.289, -3.913, 19.352], [-29.961, -5.961, 19.408], [-31.674, -8.016, 19.47], [-30.972, -3.478, 19.472], [-32.688, -5.548, 19.461], [-34.387, -7.597, 19.442], [-36.124, -9.646, 19.462], [-35.414, -5.128, 19.434], [-37.113, -7.159, 19.434], [-38.837, -9.239, 19.472], [-40.552, -11.284, 19.442], [-39.85, -6.765, 19.426], [-41.552, -8.783, 19.395], [-16.889, -2.636, 21.785], [-17.903, -0.158, 21.785], [-19.643, -2.185, 21.785], [-21.382, -4.212, 21.785], [-20.657, 0.292, 21.785], [-22.396, -1.735, 21.785], [-24.136, -3.761, 21.785], [-25.875, -5.788, 21.785], [-25.15, -1.284, 21.785], [-26.889, -3.311, 21.785], [-28.629, -5.338, 21.785], [-30.368, -7.364, 21.785], [-29.643, -2.861, 21.785], [-31.382, -4.887, 21.785], [-33.122, -6.914, 21.785], [-34.861, -8.941, 21.785], [-34.136, -4.437, 21.785], [-35.875, -6.464, 21.785], [-37.615, -8.49, 21.785], [-39.354, -10.517, 21.785], [-38.629, -6.013, 21.785], [-40.368, -8.04, 21.785], [-19.884, -3.686, 24.052], [-20.898, -1.209, 24.052], [-22.638, -3.236, 24.052], [-24.378, -5.263, 24.052], [-23.652, -0.759, 24.052], [-25.392, -2.786, 24.052], [-27.131, -4.812, 24.052], [-28.871, -6.839, 24.052], [-28.145, -2.335, 24.052], [-29.885, -4.362, 24.052], [-31.624, -6.389, 24.052], [-33.364, -8.415, 24.052], [-32.638, -3.912, 24.052], [-34.378, -5.938, 24.052], [-36.117, -7.965, 24.052], [-37.857, -9.992, 24.052], [-37.131, -5.488, 24.052], [-38.871, -7.515, 24.052], [-40.61, -9.541, 24.052], [-18.145, -1.66, 24.052], [-41.624, -7.064, 24.052], [-19.159, 0.817, 24.052]]}, "run_times": ["search of a film's placings with PET-MAD (208 atoms): 258 s on 16 vCPUs (AMD EPYC).", "r²SCAN+rVV10 relaxation of a slab, 5 runs (88 to 208 atoms): 84 to 1,022 s each on 16 vCPUs (AMD EPYC, Intel Xeon).", "r²SCAN+rVV10 levels of a slab (208 atoms): 189 s on 16 vCPUs (AMD EPYC)."]}